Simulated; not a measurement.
{"formula": "BaSrZnS3", "space_group": "Pnma", "property": "electric field gradients and quadrupole couplings", "method": {"name": "r²SCAN+rVV10", "program": "dft", "known_error": "In our tests on 74 crystals, 83 quadrupole couplings of various elements lay typically 10% from the measured ones, and within 25% four times in five, though small ones can be far off."}, "notes": ["The gradients are for atoms at rest. Vzz is the tensor's principal value of largest size. A coupling is the size of eQVzz/h, for the isotope's tabulated quadrupole moment Q (Stone, IAEA, INDC(NDS)-0833, 2021). A site's number counts its element's sites in the structure's order.", "The remaining notes are on the crystal's structure and ground state.", "The gap in r²SCAN+rVV10 is typically 20 to 30% too narrow, by our tests."], "caution": "Some of these results are doubtful; see the notes after them.", "structure": {"cell": {"a": 8.599, "b": 4.082, "c": 16.962}, "sites": [["Ba", "4c", 0.2411, 0.25, 0.0429], ["Sr", "4c", 0.078, 0.25, 0.7822], ["Zn", "4c", 0.1342, 0.25, 0.3636], ["S", "4c", 0.1827, 0.25, 0.2285], ["S", "4c", 0.3788, 0.25, 0.4207], ["S", "4c", 0.4981, 0.25, 0.897]], "relaxed_in": "r²SCAN+rVV10", "starting_structure": "a calculated one from the Open Quantum Materials Database"}, "values": {"sites": {"Ba": {"Vzz_1e21_V_per_m2": -7.81, "asymmetry": 0.9, "isotope": "137Ba", "quadrupole_coupling_size_MHz": 44.5, "highest_NQR_line_MHz": 25.1}, "Sr": {"Vzz_1e21_V_per_m2": -2.22, "asymmetry": 0.64, "isotope": "87Sr", "quadrupole_coupling_size_MHz": 16.4, "highest_NQR_line_MHz": 2.64}, "Zn": {"Vzz_1e21_V_per_m2": -1.99, "asymmetry": 0.17, "Vzz_axis": "at 34° to its shortest bond (to S)", "isotope": "67Zn", "quadrupole_coupling_size_MHz": 5.87, "highest_NQR_line_MHz": 1.75}, "S1": {"Vzz_1e21_V_per_m2": 5.49, "asymmetry": 0.13, "isotope": "33S", "quadrupole_coupling_size_MHz": 9.21, "highest_NQR_line_MHz": 4.62}, "S2": {"Vzz_1e21_V_per_m2": 5.61, "asymmetry": 0.02, "isotope": "33S", "quadrupole_coupling_size_MHz": 9.41, "highest_NQR_line_MHz": 4.71}, "S3": {"Vzz_1e21_V_per_m2": 7.45, "asymmetry": 0.71, "isotope": "33S", "quadrupole_coupling_size_MHz": 12.5, "highest_NQR_line_MHz": 6.75}}}, "ground_state": {"method": "r²SCAN+rVV10", "program": "dft", "energy_above_hull_meV_per_atom": 8, "magnetic_order": "none"}, "notes_on_the_results": {"notes": ["Where the asymmetry is near 1, Vzz's sign and axis say little."]}, "run_times": {"this_property": ["r²SCAN+rVV10 single point with electric field gradients (24 atoms, 80 k-points): 17 s on 16 vCPUs (AMD EPYC)."]}}